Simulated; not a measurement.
{"formula": "Ca4SbAsN", "space_group": "Cmcm", "property": "relaxed structure and formation energy", "method": {"name": "r²SCAN+rVV10", "program": "dft"}, "notes": ["A learned potential took the relaxation's first steps, and DFT finished it. No distortion of lower symmetry was looked for, except any that an order of spins or orbitals brings, so the crystal may be unstable against one.", "The values with spin–orbit coupling rest on a further run, with no atom moved. All the others leave it out.", "The hull is built from a list of measured and predicted phases of these elements, in the same method. Most of those were relaxed by a learned potential and then loosely by DFT, which in a few left the potential's cell as it was.", "The states at the Fermi level are averaged over about 0.1 eV.", "A label such as Ca1 counts that element's sites, in the structure's order.", "Our list of phases has no other structure of this formula, so none was compared."], "structure": {"cell": {"a": 6.63, "b": 15.557, "c": 6.634}, "sites": [["Ca", "4c", 0, 0.0832, 0.25], ["Ca", "4c", 0, 0.4078, 0.25], ["Ca", "8d", 0.25, 0.25, 0], ["Sb", "4c", 0, 0.6071, 0.25], ["As", "4c", 0, 0.8855, 0.25], ["N", "4c", 0, 0.2494, 0.25]], "relaxed_in": "r²SCAN+rVV10", "before_relaxation": {"source": "a calculated one from the Alexandria database", "space_group": "Cmcm", "cell": {"a": 6.692, "b": 15.695, "c": 6.699}, "sites": [["Ca", "4c", 0, 0.0834, 0.25], ["Ca", "4c", 0, 0.4075, 0.25], ["Ca", "8d", 0.25, 0.25, 0], ["Sb", "4c", 0, 0.607, 0.25], ["As", "4c", 0, 0.8857, 0.25], ["N", "4c", 0, 0.2497, 0.25]]}}, "values": {"formation_energy_eV_per_atom": -1.22, "energy_above_hull_meV_per_atom": 101, "cohesive_energy_eV_per_atom": 4.01, "band_gap_eV": 0.0, "states_at_fermi_level_per_eV_per_atom": 0.42, "unenhanced_sommerfeld_coefficient_mJ_per_K2_per_mol_of_atoms": 1.0, "density_g_per_cm3": 3.6, "volume_Å3_per_atom": 24.44, "magnetic_order": "none", "formation_energy_with_spin_orbit_eV_per_atom": -1.222, "band_gap_with_spin_orbit_eV": 0.0, "states_at_fermi_level_with_spin_orbit_per_eV_per_atom": 0.43, "dimensions_of_bonding": 3, "is_polar": false, "nearest_neighbours_Å": {"Ca–N": 2.34, "Ca–As": 3.08, "Ca–Sb": 3.1}, "neighbours": {"Ca1": "1 N at 2.58 Å, 3 As (1 at 3.08 and 2 at 3.35 Å) and 2 Sb at 3.34 Å", "Ca2": "1 N at 2.46 Å, 3 Sb (1 at 3.10 and 2 at 3.33 Å) and 2 As at 3.33 Å", "Ca3": "2 N at 2.34 Å (180° apart), 2 As at 3.15 Å and 2 Sb at 3.23 Å", "Sb": "9 Ca at 3.10 to 3.34 Å", "As": "9 Ca at 3.08 to 3.35 Å", "N": "6 Ca (4 at 2.34, 1 at 2.46 and 1 at 2.58 Å) [NCa₆ octahedron, uneven bonds]"}, "shortest_distances_of_other_pairs_Å": {"Ca–Ca": 3.31}, "lowest_mixture_of_other_formulas": [{"formula": "Ca3SbN", "space_group": "Pm-3m", "share_of_atoms": 0.714, "formation_energy_eV_per_atom": -1.332, "structure_is_from": "the Materials Project"}, {"formula": "CaAs", "space_group": "P-62m", "share_of_atoms": 0.286, "formation_energy_eV_per_atom": -1.292, "structure_is_from": "the Materials Project"}], "energy_above_that_mixture_meV_per_atom": 101}, "notes_on_the_results": {"notes": ["Through its 3 As and 1 N, Ca1 shares edges with 6 Ca, and corners with 17 Ca (Ca–As/N–Ca 84 to 180°). Through its 2 As and 1 N, Ca2 shares edges with 4 Ca, and corners with 13 Ca (Ca–As/N–Ca 84 to 180°). Through its 2 As and 2 N, Ca3 shares edges with 8 Ca, and corners with 10 Ca (Ca–N/As–Ca 96 to 180°). That count leaves out Sb.", "The formation energy is relative to fcc Ca, rhombohedral Sb, grey As and N₂ molecules.", "No lower state came from starting with parallel or opposed spins."], "on_the_method": {"known_error": "On compounds with a large volume per atom in our tests, it missed measured formation enthalpies by 0.06 eV per atom and volumes by 1.7% on average. Its competing phases and elements may have used any of our builds. Put on one zero, their energies agreed within 0.13 meV per atom in nine of ten, but about one magnetic run in fifty ended in another state."}}, "run_times": {"relaxation_and_ground_state": ["The learned potential PET-MAD, first guess at the structure, which DFT may not use (14 atoms): 10 s on 4 vCPUs (Intel Xeon).", "r²SCAN+rVV10 single point, 2 runs (14 atoms): 22 s (120 k-points, light settings) and 34 s (36 k-points, spin-polarised) on 4 vCPUs (Intel Xeon).", "r²SCAN+rVV10 single point, 9 runs: from 9 s (14 atoms, 120 k-points, spin-polarised, light settings) to 39 s (28 atoms, 72 k-points, spin-polarised, light settings) on 16 vCPUs (Intel Xeon), summing to 3.8 min.", "r²SCAN+rVV10 relaxation (14 atoms, 120 k-points, 5 steps): 9 s on 16 vCPUs (Intel Xeon).", "r²SCAN+rVV10 single point with band energies (14 atoms, 144 k-points, bands at 133 k-points): 40 s on 16 vCPUs (Intel Xeon).", "r²SCAN+rVV10 single point with density of states (14 atoms, 75 k-points, 600-point k-mesh for the density of states): 32 s on 16 vCPUs (Intel Xeon).", "r²SCAN+rVV10+SOC single point with density of states (14 atoms, 75 k-points, 600-point k-mesh for the density of states): 59 s on 16 vCPUs (Intel Xeon).", "Together these used 1.7 vCPU-hours."]}}